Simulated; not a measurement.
{"material": "NbRh₃ on Si(110)", "family": "metallic compounds on silicon and germanium", "design": {"semiconductor": "Si", "face": "(110)", "contact": "NbRh3"}, "name": "NbRh₃ on Si(110)", "semiconductor": "Si", "semiconductor_face": "(110)", "contact": "NbRh3", "contact_structure": "relaxed from COD 1539040", "contact_space_group": "Pm-3m", "spin": "none, so any magnetic order is left out", "terminating_element": null, "segregated_element": null, "method": "Periodic cells of alternating semiconductor and contact, each with two interfaces and its own orientation of the contact, which takes the strain. The learned potential PET-MAD chose each cell's endings and arrangement. Our DFT code then relaxed all but the semiconductor's middle in r²SCAN (PAW, 480 eV). A barrier joins r²SCAN's Fermi level to the bulk's HSE06 band edges through the electrostatic potential in that middle, with spin–orbit coupling in the valence edge. It and the interface energy are means of the cell's two interfaces. The interface energy is against the bulk semiconductor and the strained contact, whose strain energy is the learned potential's, at the chemical potentials given, which are in the middle of any range that is left free, and against the pure element for any added atoms. That with no reservoir has each cell at the potentials that favour it least, of those that the two crystals allow. A relaxation has settled once its forces are under 0.12 eV/Å and the next step promises under 0.03 eV, or once they are under 0.35 eV/Å and two steps have gained under 0.03 eV.", "check_against_measurements": {"summary": "This method failed its comparison with measurements on such contacts. Against published barriers of 12 compound contacts on Si and Ge, half of them sputtered nitrides and most with one reading, it was 0.30 eV off (root mean square). The difference between two contacts was 0.36 eV off, which is worse than the 0.26 eV of predicting none, and had the right sign in only 7 of 18 pairs that differ by 0.2 eV or more. Three of the nitrides, including the worst miss, had an amorphous layer at the interface, which the calculation lacks, but it fails without them too. SiGe and interface energies are unchecked. So these values are this method's, and aren't known to be a real contact's.", "properties": {}}, "notes": ["every interface is clean and at 0 K; the search lets the outer 3 to 4 Å of each crystal mix, which for a reactive metal can take up most or all of the contact, as that may be only 11 Å thick", "the search is short and can miss the lowest arrangement, and the barriers have no image lowering or band bending", "the k-mesh is shifted to leave out the zone's centre, so states at a band's very edge aren't sampled; a negative barrier means that the Fermi level lies in the band, and its size is rough", "VASP supplied the band edges' small steps from the k-mesh to the true extrema, and the spin–orbit shift"], "caution": "Some of these results are doubtful; see the notes after them.", "electron_barrier_eV": 0.64, "hole_barrier_eV": 0.48, "hse06_band_gap_eV": 1.12, "interface_energy_J_per_m2": -0.83, "interface_energy_with_no_reservoir_J_per_m2": -0.39, "values_are": "means over the cells", "cells_without_a_result": 0, "barrier_standard_error_eV": 0.1, "barrier_standard_error_is": "from the 0.14 eV by which such a contact's cells usually scatter", "chemical_potentials_against_the_elements_eV": {"Si": 0.0, "Nb": -1.15, "Rh": -0.38}, "cells": [{"contact_face": "(110)", "contact_strains_percent": [-0.5, -0.5], "area_angstrom2": 41.8, "formula": "Nb7Rh29Si52", "electron_barrier_eV": 0.56, "hole_barrier_eV": 0.56, "interface_energy_J_per_m2": -0.95, "depth_of_the_deepest_atom_whose_bonding_differs_from_the_bulks_angstrom": 3.9, "k_mesh": [4, 4, 1], "largest_force_eV_per_angstrom": 0.05, "relaxation_settled": true, "thickest_mixed_layer_angstrom": 3.0, "contact_atoms": 36, "contact_atoms_over_3.6_angstrom_from_the_semiconductors": 12, "structure_from_the_learned_potential": {"lattice_angstrom": [[3.846, 5.44, 0.0], [-3.846, 5.44, 0.0], [1.437, 0.273, 35.757]], "species": ["Nb", "Nb", "Rh", "Rh", "Rh", "Rh", "Rh", "Rh", "Si", "Si", "Rh", "Rh", "Si", "Si", "Rh", "Rh", "Si", "Si", "Si", "Si", "Si", "Si", "Si", "Si", "Si", "Si", "Si", "Si", "Si", "Si", "Si", "Si", "Si", "Si", "Si", "Si", "Si", "Si", "Si", "Si", "Si", "Si", "Si", "Si", "Si", "Si", "Si", "Si", "Si", "Si", "Si", "Si", "Si", "Si", "Si", "Si", "Si", "Si", "Nb", "Si", "Rh", "Si", "Rh", "Si", "Rh", "Si", "Si", "Si", "Rh", "Rh", "Rh", "Rh", "Nb", "Rh", "Rh", "Nb", "Rh", "Rh", "Rh", "Rh", "Nb", "Nb", "Rh", "Rh", "Rh", "Rh", "Rh", "Rh"], "cartesian_positions_angstrom": [[0.009, 3.376, -15.225], [0.008, 8.814, -15.181], [0.01, 6.156, -15.25], [0.011, 0.714, -15.249], [1.933, 4.706, -13.996], [-1.911, 4.705, -13.995], [1.934, 7.383, -13.572], [-1.916, 7.383, -13.571], [0.011, 6.058, -12.838], [0.011, 0.606, -12.841], [0.01, 9.07, -12.436], [0.01, 3.639, -12.444], [-1.908, 2.918, -11.363], [1.928, 2.918, -11.364], [1.929, 5.304, -11.309], [-1.917, 5.304, -11.309], [0.012, 5.402, -9.756], [0.012, -0.04, -9.756], [-1.9, 6.923, -9.561], [1.948, 6.922, -9.561], [0.005, 4.102, -7.763], [0.005, 9.541, -7.762], [1.927, 2.744, -7.627], [-1.919, 2.744, -7.627], [-1.918, 6.786, -5.748], [1.928, 6.787, -5.749], [-3.842, 5.429, -5.794], [0.004, 5.429, -5.794], [0.0, 9.519, -3.846], [0.0, 4.08, -3.846], [1.923, 2.72, -3.846], [-1.923, 2.72, -3.846], [-1.923, 6.8, -1.923], [1.923, 6.8, -1.923], [-3.846, 5.44, -1.923], [0.0, 5.44, -1.923], [0.0, 9.519, 0.0], [0.0, 4.08, 0.0], [-1.923, 8.159, 0.0], [-1.923, 2.72, 0.0], [-1.923, 6.8, 1.923], [1.923, 6.8, 1.923], [-3.846, 5.44, 1.923], [0.0, 5.44, 1.923], [0.0, 9.519, 3.846], [0.0, 4.08, 3.846], [-1.923, 8.159, 3.846], [-1.923, 2.72, 3.846], [-1.95, 6.809, 5.844], [1.945, 6.81, 5.743], [-3.855, 5.443, 5.712], [-0.008, 5.446, 5.83], [-1.843, 2.751, 7.636], [-1.926, 8.149, 7.831], [0.037, 9.445, 7.526], [0.284, 4.415, 7.978], [-3.951, 5.473, 9.26], [1.576, 6.304, 8.981], [-0.292, 2.624, 9.834], [-1.56, 7.504, 10.182], [0.789, 7.395, 10.867], [-0.026, 5.136, 10.723], [-2.341, 5.377, 10.984], [-0.434, 9.46, 11.226], [1.315, 3.663, 11.998], [-2.163, 3.462, 12.455], [1.467, 6.059, 12.728], [-2.419, 6.838, 12.804], [-0.68, 5.094, 13.418], [-0.315, 7.804, 13.508], [-4.156, 5.078, 13.373], [-0.558, 2.33, 13.646], [1.448, 3.711, 14.912], [1.443, 6.385, 15.044], [-2.389, 6.413, 15.092], [-2.406, 3.705, 15.197], [-0.46, 5.044, 16.365], [-4.336, 5.051, 16.367], [-0.473, 2.328, 16.396], [-0.48, 7.773, 16.363], [1.444, 6.409, 17.79], [-2.397, 6.414, 17.795], [-2.401, 3.686, 17.788], [1.45, 3.683, 17.731], [-0.475, 2.32, 19.153], [-0.477, 7.76, 19.148], [-4.326, 5.041, 19.116], [-0.472, 5.04, 19.116]]}, "structure_relaxed_in_r2scan": {"lattice_angstrom": [[3.846, 5.44, 0.0], [-3.846, 5.44, 0.0], [1.388, 0.274, 35.715]], "species": ["Nb", "Nb", "Rh", "Rh", "Rh", "Rh", "Rh", "Rh", "Si", "Si", "Rh", "Rh", "Si", "Si", "Rh", "Rh", "Si", "Si", "Si", "Si", "Si", "Si", "Si", "Si", "Si", "Si", "Si", "Si", "Si", "Si", "Si", "Si", "Si", "Si", "Si", "Si", "Si", "Si", "Si", "Si", "Si", "Si", "Si", "Si", "Si", "Si", "Si", "Si", "Si", "Si", "Si", "Si", "Si", "Si", "Si", "Si", "Si", "Si", "Nb", "Si", "Rh", "Si", "Rh", "Si", "Rh", "Si", "Si", "Si", "Rh", "Rh", "Rh", "Rh", "Nb", "Rh", "Rh", "Nb", "Rh", "Rh", "Rh", "Rh", "Nb", "Nb", "Rh", "Rh", "Rh", "Rh", "Rh", "Rh"], "cartesian_positions_angstrom": [[-0.003, 3.411, -15.222], [0.002, 8.85, -15.184], [0.001, 6.195, -15.25], [-0.0, 0.746, -15.252], [1.924, 4.733, -13.967], [-1.924, 4.732, -13.968], [1.933, 7.444, -13.562], [-1.931, 7.446, -13.57], [0.0, 6.085, -12.842], [0.0, 0.622, -12.846], [-0.001, 9.078, -12.44], [0.001, 3.658, -12.445], [-1.917, 2.934, -11.322], [1.917, 2.932, -11.322], [1.926, 5.297, -11.28], [-1.925, 5.298, -11.282], [-0.0, 5.391, -9.765], [-0.0, -0.054, -9.763], [-1.927, 6.921, -9.544], [1.925, 6.923, -9.544], [0.0, 4.097, -7.757], [0.0, 9.536, -7.755], [1.924, 2.741, -7.601], [-1.923, 2.741, -7.601], [-1.924, 6.782, -5.738], [1.924, 6.782, -5.739], [-3.847, 5.424, -5.792], [0.0, 5.426, -5.793], [0.0, 9.519, -3.846], [0.0, 4.08, -3.846], [1.923, 2.72, -3.846], [-1.923, 2.72, -3.846], [-1.923, 6.8, -1.923], [1.923, 6.8, -1.923], [-3.846, 5.44, -1.923], [0.0, 5.44, -1.923], [0.0, 9.519, 0.0], [0.0, 4.08, 0.0], [-1.923, 8.159, 0.0], [-1.923, 2.72, 0.0], [-1.923, 6.8, 1.923], [1.923, 6.8, 1.923], [-3.846, 5.44, 1.923], [0.0, 5.44, 1.923], [0.0, 9.519, 3.846], [0.0, 4.08, 3.846], [-1.923, 8.159, 3.846], [-1.923, 2.72, 3.846], [-1.925, 6.798, 5.827], [1.968, 6.823, 5.748], [-3.835, 5.44, 5.713], [0.025, 5.454, 5.814], [-1.837, 2.78, 7.618], [-1.946, 8.112, 7.824], [0.012, 9.432, 7.531], [0.355, 4.47, 7.988], [-3.89, 5.57, 9.167], [1.594, 6.364, 8.976], [-0.21, 2.64, 9.743], [-1.519, 7.552, 10.221], [0.808, 7.449, 10.88], [-0.078, 5.191, 10.694], [-2.389, 5.447, 10.974], [-0.456, 9.502, 11.242], [1.286, 3.742, 11.963], [-2.248, 3.589, 12.488], [1.414, 6.119, 12.739], [-2.468, 6.888, 12.787], [-0.697, 5.136, 13.458], [-0.389, 7.861, 13.479], [-4.216, 5.111, 13.419], [-0.634, 2.371, 13.546], [1.385, 3.748, 14.954], [1.381, 6.459, 15.041], [-2.459, 6.464, 15.071], [-2.469, 3.748, 15.204], [-0.53, 5.102, 16.336], [-4.391, 5.108, 16.351], [-0.535, 2.375, 16.35], [-0.537, 7.822, 16.337], [1.384, 6.459, 17.772], [-2.454, 6.467, 17.78], [-2.462, 3.727, 17.781], [1.388, 3.738, 17.705], [-0.529, 2.369, 19.119], [-0.543, 7.809, 19.132], [-4.397, 5.095, 19.098], [-0.523, 5.097, 19.094]]}}, {"contact_face": "(110)", "contact_strains_percent": [-0.5, -0.5], "area_angstrom2": 62.8, "formula": "Nb12Rh42Si83", "electron_barrier_eV": 0.72, "hole_barrier_eV": 0.4, "interface_energy_J_per_m2": -0.71, "rough_electron_barriers_at_the_semiconductors_upper_and_lower_faces_from_the_field_in_its_middle_eV": [0.82, 0.63], "k_mesh": [4, 4, 1], "largest_force_eV_per_angstrom": 0.056, "relaxation_settled": true, "thickest_mixed_layer_angstrom": 3.6, "contact_atoms": 54, "contact_atoms_over_3.6_angstrom_from_the_semiconductors": 18, "structure_from_the_learned_potential": {"lattice_angstrom": [[3.846, 5.44, 0.0], [-7.693, 5.44, 0.0], [3.736, -0.965, 37.285]], "species": ["Rh", "Rh", "Rh", "Rh", "Rh", "Rh", "Nb", "Nb", "Nb", "Rh", "Rh", "Rh", "Si", "Si", "Si", "Rh", "Rh", "Rh", "Rh", "Si", "Si", "Rh", "Si", "Si", "Rh", "Si", "Si", "Si", "Si", "Si", "Si", "Si", "Si", "Si", "Si", "Si", "Si", "Si", "Si", "Si", "Si", "Si", "Si", "Si", "Si", "Si", "Si", "Si", "Si", "Si", "Si", "Si", "Si", "Si", "Si", "Si", "Si", "Si", "Si", "Si", "Si", "Si", "Si", "Si", "Si", "Si", "Si", "Si", "Si", "Si", "Si", "Si", "Si", "Si", "Si", "Si", "Si", "Si", "Si", "Si", "Si", "Si", "Si", "Si", "Si", "Si", "Si", "Si", "Si", "Si", "Rh", "Si", "Si", "Si", "Si", "Rh", "Si", "Si", "Rh", "Rh", "Si", "Rh", "Rh", "Si", "Si", "Si", "Si", "Rh", "Rh", "Rh", "Nb", "Nb", "Nb", "Rh", "Rh", "Rh", "Rh", "Rh", "Rh", "Nb", "Nb", "Nb", "Rh", "Rh", "Rh", "Rh", "Rh", "Rh", "Rh", "Rh", "Rh", "Nb", "Nb", "Nb", "Rh", "Rh", "Rh"], "cartesian_positions_angstrom": [[-1.699, 7.79, -15.696], [-4.322, 6.92, -15.679], [-0.406, 4.193, -15.668], [-2.965, 3.234, -15.663], [-6.842, 6.014, -15.632], [2.119, 5.098, -15.625], [-4.949, 4.503, -14.48], [1.435, 2.904, -14.322], [0.177, 6.462, -14.23], [-2.343, 5.607, -14.292], [-1.026, 1.933, -14.161], [-3.614, 9.069, -14.099], [-4.016, 6.818, -13.273], [2.61, 5.235, -13.197], [-0.979, 4.104, -13.177], [-3.214, 3.346, -12.965], [-6.563, 5.932, -12.856], [-2.021, 7.825, -12.049], [0.765, 4.782, -11.838], [0.244, 2.357, -11.687], [-4.81, 4.56, -11.699], [-5.087, 8.094, -11.707], [0.231, 7.087, -11.458], [-3.426, 9.642, -11.299], [-1.58, 3.26, -10.713], [-1.953, 6.815, -9.857], [1.924, 6.636, -9.617], [-3.929, 5.472, -9.682], [-0.162, 5.228, -9.651], [-5.693, 7.04, -9.617], [-7.536, 5.534, -9.429], [-1.946, 2.708, -7.762], [-1.926, 8.102, -7.807], [-3.872, 4.059, -7.768], [1.954, 2.809, -7.634], [-0.016, 4.065, -7.626], [-3.785, 9.532, -7.606], [-1.932, 6.807, -5.812], [-5.746, 6.81, -5.767], [-1.928, 1.366, -5.782], [-3.845, 5.413, -5.805], [0.018, 0.031, -5.73], [-0.012, 5.462, -5.744], [-3.846, 4.08, -3.846], [-3.846, 9.519, -3.846], [0.0, 4.08, -3.846], [-1.923, 8.159, -3.846], [1.923, 2.72, -3.846], [-1.923, 2.72, -3.846], [-1.923, 6.8, -1.923], [-5.77, 6.8, -1.923], [-1.923, 1.36, -1.923], [-3.846, 5.44, -1.923], [0.0, 0.0, -1.923], [0.0, 5.44, -1.923], [-3.846, 4.08, 0.0], [-3.846, 9.519, 0.0], [0.0, 4.08, 0.0], [-1.923, 8.159, 0.0], [1.923, 2.72, 0.0], [-1.923, 2.72, 0.0], [-1.923, 6.8, 1.923], [-5.77, 6.8, 1.923], [-1.923, 1.36, 1.923], [-3.846, 5.44, 1.923], [0.0, 0.0, 1.923], [0.0, 5.44, 1.923], [-3.846, 4.08, 3.846], [-3.846, 9.519, 3.846], [0.0, 4.08, 3.846], [-1.923, 8.159, 3.846], [1.923, 2.72, 3.846], [-1.923, 2.72, 3.846], [-1.925, 6.786, 5.768], [-5.755, 6.78, 5.759], [-1.942, 1.418, 5.86], [-3.832, 5.399, 5.81], [-0.03, 0.057, 5.699], [0.002, 5.439, 5.752], [-3.85, 9.529, 7.535], [-0.047, 4.073, 7.66], [1.912, 2.783, 7.622], [-3.821, 4.014, 7.747], [-1.955, 8.174, 7.672], [-1.922, 2.59, 7.993], [0.085, 5.744, 9.316], [0.037, 0.116, 9.339], [-5.67, 6.889, 9.583], [-1.975, 6.883, 9.644], [-3.811, 5.361, 9.697], [2.057, 6.845, 10.108], [-2.327, 9.875, 10.781], [1.802, 3.203, 11.25], [0.012, 4.641, 11.328], [0.242, 7.339, 11.5], [-1.939, 7.9, 11.802], [3.242, 5.437, 11.872], [-1.828, 3.426, 11.969], [-4.003, 4.436, 12.037], [-6.002, 6.422, 12.205], [-3.669, 6.656, 12.32], [-4.516, 8.709, 13.132], [-0.274, 5.932, 13.326], [-1.854, 1.4, 13.565], [-2.181, 9.533, 13.608], [0.818, 2.424, 13.724], [-2.523, 5.14, 13.826], [-7.647, 5.604, 14.426], [-1.083, 3.499, 14.476], [-2.488, 7.327, 14.591], [-3.828, 2.842, 14.731], [-4.938, 6.326, 14.88], [1.428, 4.628, 14.946], [-4.357, 8.651, 16.074], [-0.546, 5.955, 16.073], [-5.667, 4.14, 16.085], [-1.85, 1.44, 16.097], [0.802, 2.285, 16.127], [-3.088, 4.994, 16.138], [-7.6, 5.485, 17.505], [-1.151, 3.668, 17.503], [-2.454, 7.303, 17.503], [-5.009, 6.383, 17.502], [1.388, 4.583, 17.495], [-3.745, 2.765, 17.458], [-4.378, 8.66, 18.854], [-1.815, 1.409, 18.863], [-3.09, 5.026, 18.883], [-5.662, 4.122, 18.862], [0.756, 2.299, 18.877], [-0.538, 5.948, 18.848], [1.377, 4.572, 20.241], [-3.747, 2.778, 20.278], [-5.004, 6.384, 20.28], [-7.576, 5.475, 20.268], [-1.17, 3.678, 20.218], [-2.458, 7.307, 20.254]]}, "structure_relaxed_in_r2scan": {"lattice_angstrom": [[3.846, 5.44, 0.0], [-7.693, 5.44, 0.0], [3.708, -0.951, 37.277]], "species": ["Rh", "Rh", "Rh", "Rh", "Rh", "Rh", "Nb", "Nb", "Nb", "Rh", "Rh", "Rh", "Si", "Si", "Si", "Rh", "Rh", "Rh", "Rh", "Si", "Si", "Rh", "Si", "Si", "Rh", "Si", "Si", "Si", "Si", "Si", "Si", "Si", "Si", "Si", "Si", "Si", "Si", "Si", "Si", "Si", "Si", "Si", "Si", "Si", "Si", "Si", "Si", "Si", "Si", "Si", "Si", "Si", "Si", "Si", "Si", "Si", "Si", "Si", "Si", "Si", "Si", "Si", "Si", "Si", "Si", "Si", "Si", "Si", "Si", "Si", "Si", "Si", "Si", "Si", "Si", "Si", "Si", "Si", "Si", "Si", "Si", "Si", "Si", "Si", "Si", "Si", "Si", "Si", "Si", "Si", "Rh", "Si", "Si", "Si", "Si", "Rh", "Si", "Si", "Rh", "Rh", "Si", "Rh", "Rh", "Si", "Si", "Si", "Si", "Rh", "Rh", "Rh", "Nb", "Nb", "Nb", "Rh", "Rh", "Rh", "Rh", "Rh", "Rh", "Nb", "Nb", "Nb", "Rh", "Rh", "Rh", "Rh", "Rh", "Rh", "Rh", "Rh", "Rh", "Nb", "Nb", "Nb", "Rh", "Rh", "Rh"], "cartesian_positions_angstrom": [[-1.672, 7.76, -15.65], [-4.283, 6.905, -15.667], [-0.388, 4.187, -15.641], [-2.955, 3.24, -15.643], [-6.812, 6.001, -15.61], [2.163, 5.082, -15.597], [-4.913, 4.5, -14.455], [1.466, 2.866, -14.309], [0.197, 6.451, -14.241], [-2.33, 5.566, -14.262], [-1.004, 1.921, -14.187], [-3.582, 9.088, -14.132], [-3.966, 6.845, -13.294], [2.621, 5.229, -13.186], [-0.93, 4.074, -13.142], [-3.17, 3.301, -12.951], [-6.579, 5.946, -12.874], [-1.977, 7.843, -12.101], [0.816, 4.752, -11.774], [0.355, 2.344, -11.586], [-4.768, 4.569, -11.704], [-5.002, 8.094, -11.7], [0.238, 7.056, -11.453], [-3.366, 9.667, -11.285], [-1.496, 3.29, -10.713], [-1.974, 6.84, -9.886], [1.891, 6.625, -9.647], [-3.938, 5.492, -9.674], [-0.235, 5.196, -9.642], [-5.681, 7.074, -9.58], [-7.543, 5.558, -9.432], [-1.978, 2.666, -7.737], [-1.948, 8.109, -7.816], [-3.886, 4.056, -7.775], [1.942, 2.844, -7.616], [-0.063, 4.047, -7.614], [-3.793, 9.564, -7.589], [-1.948, 6.812, -5.818], [-5.751, 6.821, -5.766], [-1.952, 1.343, -5.77], [-3.857, 5.412, -5.811], [0.016, 0.042, -5.713], [-0.04, 5.451, -5.742], [-3.846, 4.08, -3.846], [-3.846, 9.519, -3.846], [0.0, 4.08, -3.846], [-1.923, 8.159, -3.846], [1.923, 2.72, -3.846], [-1.923, 2.72, -3.846], [-1.923, 6.8, -1.923], [-5.77, 6.8, -1.923], [-1.923, 1.36, -1.923], [-3.846, 5.44, -1.923], [0.0, 0.0, -1.923], [0.0, 5.44, -1.923], [-3.846, 4.08, 0.0], [-3.846, 9.519, 0.0], [0.0, 4.08, 0.0], [-1.923, 8.159, 0.0], [1.923, 2.72, 0.0], [-1.923, 2.72, 0.0], [-1.923, 6.8, 1.923], [-5.77, 6.8, 1.923], [-1.923, 1.36, 1.923], [-3.846, 5.44, 1.923], [0.0, 0.0, 1.923], [0.0, 5.44, 1.923], [-3.846, 4.08, 3.846], [-3.846, 9.519, 3.846], [0.0, 4.08, 3.846], [-1.923, 8.159, 3.846], [1.923, 2.72, 3.846], [-1.923, 2.72, 3.846], [-1.924, 6.788, 5.771], [-5.75, 6.783, 5.741], [-1.933, 1.422, 5.862], [-3.829, 5.402, 5.801], [-0.023, 0.062, 5.691], [0.008, 5.445, 5.756], [-3.844, 9.55, 7.538], [-0.013, 4.088, 7.689], [1.927, 2.776, 7.597], [-3.82, 4.015, 7.735], [-1.954, 8.169, 7.678], [-1.917, 2.61, 7.991], [0.136, 5.746, 9.38], [0.039, 0.149, 9.344], [-5.627, 6.956, 9.584], [-1.96, 6.863, 9.635], [-3.82, 5.366, 9.68], [2.095, 6.909, 10.159], [-2.248, 9.921, 10.706], [1.831, 3.181, 11.286], [-0.01, 4.568, 11.37], [0.159, 7.278, 11.491], [-1.985, 7.931, 11.776], [3.297, 5.345, 11.845], [-1.889, 3.39, 11.94], [-4.023, 4.417, 12.072], [-6.008, 6.386, 12.276], [-3.688, 6.649, 12.239], [-4.513, 8.672, 13.224], [-0.263, 5.913, 13.354], [-1.83, 1.378, 13.532], [-2.185, 9.523, 13.637], [0.778, 2.42, 13.712], [-2.532, 5.153, 13.798], [-7.666, 5.581, 14.479], [-1.104, 3.499, 14.477], [-2.469, 7.313, 14.656], [-3.81, 2.826, 14.698], [-4.95, 6.348, 14.874], [1.417, 4.629, 14.958], [-4.382, 8.645, 16.068], [-0.53, 5.96, 16.086], [-5.664, 4.148, 16.083], [-1.852, 1.435, 16.11], [0.787, 2.283, 16.116], [-3.079, 5.006, 16.124], [-7.602, 5.485, 17.522], [-1.166, 3.664, 17.528], [-2.456, 7.303, 17.511], [-5.018, 6.383, 17.49], [1.382, 4.575, 17.505], [-3.752, 2.772, 17.443], [-4.372, 8.655, 18.872], [-1.821, 1.406, 18.866], [-3.096, 5.042, 18.871], [-5.67, 4.122, 18.864], [0.758, 2.299, 18.877], [-0.56, 5.957, 18.861], [1.377, 4.575, 20.242], [-3.742, 2.776, 20.251], [-5.017, 6.383, 20.272], [-7.586, 5.472, 20.276], [-1.182, 3.671, 20.228], [-2.465, 7.316, 20.292]]}}], "notes_on_the_results": {"notes": ["in all of its cells the two crystals have mixed, so the interface isn't abrupt: the barrier there is that of the mixed layer found, and not of the contact's own crystal and face, and the interface energy includes the heat of that reaction, as far as this thin cell and short search let it go", "the search could add or remove atoms at the chemical potentials given, as if from a reservoir, and the interface energy includes what that gained; had the two crystals been their only source, with pure elements left over, the same cells would give −0.39 J/m², or less if those elements reacted in turn"]}, "run_times": ["structure search with the learned potential PET-MAD, 4 runs (88 to 144 atoms): 536 to 907 s each on 16 vCPUs (AMD EPYC, Intel Xeon).", "r²SCAN relaxation in our DFT code, 2 runs (88 to 137 atoms): 85 to 106 s each on 16 vCPUs (AMD EPYC, Intel Xeon).", "r²SCAN single point in our DFT code (88 atoms): 208 s on 16 vCPUs (AMD EPYC).", "r²SCAN single point in our DFT code (137 atoms): 210 s on 16 vCPUs (AMD EPYC)."]}